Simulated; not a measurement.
{"formula": "UCo4Sn", "space_group": "F-43m", "property": "electron–phonon coupling and superconductivity", "method": {"name": "An attempt at harmonic phonons and their coupling to the electrons by linear response in r²SCAN, without spin–orbit coupling", "program": "dft", "known_error": "In our tests, several metals that have been made had an imaginary phonon in PBEsol, and of the 48 that didn't, three had one in r²SCAN. None of those had U or a heavier element."}, "notes": ["The run wasn't on the structure given, but on the one to which it relaxes again in r²SCAN without moments.", "The remaining notes are on the crystal's structure and ground state.", "r²SCAN puts the magnetic metals Cr, Fe and Co too low in energy beside many of their compounds, so one that has been made can seem unstable, most of all where that element is among its competing phases.", "A partly filled 5f shell has several states in r²SCAN, and a calculation can end in one that is up to 0.1 eV per atom above the lowest, with another gap and another ranking of the magnetic orders. In our tests, r²SCAN's volumes for metals with moments on uranium ran from 4% too small to 7% too large.", "DFT can miss strong correlation in the 5f bands of uranium, so the real states at the Fermi level may be quite different.", "r²SCAN can give a metal moments that are too large, or that the real one lacks, and can choose the wrong order."], "caution": "The crystal's structure or ground state is in some doubt; see the notes after the results.", "values": {"electron_phonon_coupling_lambda": null, "superconducting_temperature_K": null}, "structure": {"cell": {"a": 7.051}, "sites": [["U", "4a", 0, 0, 0], ["Co", "16e", 0.6255, 0.6255, 0.6255], ["Sn", "4c", 0.25, 0.25, 0.25]], "relaxed_in": "r²SCAN", "starting_structure": "a calculated one from the Materials Project"}, "ground_state": {"method": "r²SCAN", "program": "dft", "energy_above_hull_meV_per_atom": 98, "magnetic_order": "ferrimagnetic"}, "notes_on_the_results": {"notes": ["No value is given. The ground state has moments, which a run in PBEsol didn't keep, and this calculation is of the crystal without them. r²SCAN treats the f electrons of U as ordinary band electrons, which is wrong where they are nearly localised.", "In r²SCAN it has an imaginary harmonic phonon, of 8.6i meV at Γ. The crystal may distort, or be held by its atoms' own motion, or the functional may be wrong. Over the three modes of that frequency, Co has 100% of the atoms' mean square displacement. Of the mean square motion between Co and its nearest neighbours (Co), nearly all is across the bonds.", "The remaining notes are on the crystal's structure and ground state.", "The ground state's moments on uranium are the spins alone, without the orbital moments that spin–orbit coupling brings. The real moments on uranium, and their order, may be quite different, and in many such metals they vanish."]}, "run_times": {"this_property": ["r²SCAN single point, 2 runs (6 atoms): 8 s (5×5×5 k-mesh) and 14 s (10×10×10 k-mesh) on 4 vCPUs (Intel Xeon).", "r²SCAN relaxation (6 atoms, 432 k-points, 8 steps): 39 s on 4 vCPUs (Intel Xeon).", "r²SCAN DFPT electron–phonon coupling with its ground state, Boltzmann resistivity and Eliashberg equations, stopped early after an imaginary phonon (6 atoms, 432 k-points, 16-point q-mesh): 4.1 min on 16 vCPUs (Intel Xeon).", "Together these used 70 vCPU-minutes."]}}